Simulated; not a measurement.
{"formula": "Nb4Co2N", "space_group": "Fd-3m", "property": "magnetic moments under pressure", "method": {"name": "r²SCAN, from cells of slightly less and more volume with the shape and atoms relaxed, at 0 K", "program": "dft", "known_error": "In our tests of r²SCAN on three strongly magnetic metals, the net moment's fall with pressure was within 12% of the measured one in two of them, but three times too small in YFe₂, and in 29 crystals whose d ln m/d ln V was 1 or more, another meta-GGA found no magnetic order in half, and typically differed by a factor of two in the rest."}, "notes": ["The remaining notes are on the crystal's structure and ground state.", "r²SCAN can give a metal moments that are too large, or that the real one lacks, and can choose the wrong order."], "values": {"log_moment_slope_with_log_volume": 1.2, "hydrostatic_bulk_modulus_GPa": 230}, "structure": {"origin_choice": 2, "cell": {"a": 11.601}, "sites": [["Nb", "16c", 0, 0, 0], ["Nb", "48f", 0.4385, 0.125, 0.125], ["Co", "32e", 0.2076, 0.2076, 0.2076], ["N", "16d", 0.5, 0.5, 0.5]], "relaxed_in": "r²SCAN", "starting_structure": "a calculated one from the Materials Project"}, "ground_state": {"method": "r²SCAN", "program": "dft", "energy_above_hull_meV_per_atom": 0, "magnetic_order": "ferromagnetic"}, "notes_on_the_results": {"notes": ["With 2% less and more volume (steps of 0.02 in ln V), and the shape and atoms relaxed, in the same magnetic order, the pressure changes by +4.81 and −4.41 GPa, which is a bulk modulus of 230 GPa.", "The integral of the spin density's size, which is 0.56 μB per atom, changes by −2.37% when squeezed and by +2.42% when stretched, so d ln m/d ln V is 1.20. The net moment changes by −0.007 and +0.007 μB per formula unit."]}, "run_times": {"this_property": ["r²SCAN relaxation in a fixed cell, 3 runs (28 atoms, 6×6×6 k-mesh, spin-polarised): from 31 s (2 steps) to 53 s (4 steps) on 16 vCPUs (AMD EPYC), summing to 2.2 min."]}}